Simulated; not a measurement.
{"formula": "Sc2MgHf", "space_group": "R-3m", "property": "relaxed structure and formation energy", "method": {"name": "r²SCAN", "program": "dft", "known_error": "On alloys and other crystals with few anions or none in our tests, it missed measured formation enthalpies by 0.05 eV per atom and volumes by 1.5% on average. Its competing phases and elements may have used any of our builds. Put on one zero, their energies agreed within 0.13 meV per atom in nine of ten, but about one magnetic run in fifty ended in another state."}, "notes": ["A learned potential took the relaxation's first steps, and DFT finished it. No distortion of lower symmetry was looked for, except any that an order of spins or orbitals brings, so the crystal may be unstable against one.", "The values with spin–orbit coupling rest on a further run, with no atom moved and the spins started along c. All the others leave it out.", "The hull is built from a list of measured and predicted phases of these elements, in the same method. Most of those were relaxed by a learned potential and then loosely by DFT, which in a few left the potential's cell as it was.", "In our tests the cohesive energies of 22 transition metals missed by 0.4 eV per atom on average, and a compound carries its elements' errors in proportion.", "The states at the Fermi level are averaged over about 0.1 eV.", "The formation energy is relative to hcp Sc (ferromagnetic in r²SCAN, unlike the real metal; the moments lower that metal by about 40 meV per Sc atom), hcp Mg and hcp Hf."], "caution": "Some of these results are doubtful; see the notes after them.", "structure": {"cell": {"a": 3.226, "c": 31.546}, "sites": [["Sc", "6c", 0, 0, 0.2473], ["Mg", "3a", 0, 0, 0], ["Hf", "3b", 0, 0, 0.5]], "relaxed_in": "r²SCAN", "before_relaxation": {"source": "a calculated one from the Alexandria database", "space_group": "R-3m", "cell": {"a": 3.217, "c": 31.515}, "sites": [["Sc", "6c", 0, 0, 0.247], ["Mg", "3a", 0, 0, 0], ["Hf", "3b", 0, 0, 0.5]]}}, "values": {"formation_energy_eV_per_atom": 0.026, "energy_above_hull_meV_per_atom": 49, "cohesive_energy_eV_per_atom": 4.01, "band_gap_eV": 0.0, "states_at_fermi_level_per_eV_per_atom": 0.72, "unenhanced_sommerfeld_coefficient_mJ_per_K2_per_mol_of_atoms": 1.69, "density_g_per_cm3": 5.13, "volume_Å3_per_atom": 23.69, "magnetic_order": "antiferromagnetic", "kind_of_order_is_decided_in_this_method": false, "net_moment_μB_per_formula_unit": 0.0, "formation_energy_with_spin_orbit_eV_per_atom": 0.024, "band_gap_with_spin_orbit_eV": 0.0, "states_at_fermi_level_with_spin_orbit_per_eV_per_atom": 0.77, "dimensions_of_bonding": 3, "is_polar": false, "nearest_neighbours_Å": {"Sc–Hf": 3.15, "Mg–Mg": 3.23}, "neighbours": {"Sc": "3 Hf at 3.15 Å, 6 Sc at 3.23 Å and 3 Mg at 3.29 Å [cuboctahedron]", "Mg": "6 Mg at 3.23 Å and 6 Sc at 3.29 Å [cuboctahedron]", "Hf": "6 Sc at 3.15 Å and 6 Hf at 3.23 Å [cuboctahedron]"}, "lowest_mixture_of_other_formulas": [{"formula": "Sc4Mg3", "space_group": "I4/mmm", "share_of_atoms": 0.583, "formation_energy_eV_per_atom": -0.036, "structure_is_from": "Alexandria"}, {"formula": "ScHf5", "space_group": "P-62m", "share_of_atoms": 0.3, "formation_energy_eV_per_atom": -0.006, "structure_is_from": "the Materials Project"}, {"formula": "Sc", "share_of_atoms": 0.117}], "energy_above_that_mixture_meV_per_atom": 49}, "notes_on_the_results": {"notes": ["Another structure of this formula, one from OQMD in space group P4/mmm, lies 44 meV per atom below the crystal. That structure has a formation energy of −0.018 eV per atom and 23.5 Å³ per atom, and is listed with 4 atoms in its primitive cell. On its own mesh of k-points, that structure's gap is zero in r²SCAN.", "The magnetic order is undecided, since the lowest states are too close to rank with confidence. DFT often gives a metal weak moments that the real one lacks, so this one's may not be real."]}, "run_times": {"relaxation_and_ground_state": ["The learned potential PET-MAD, first guess at the structure, which DFT may not use (4 atoms): 13 s on 4 vCPUs (AMD EPYC).", "r²SCAN single point, 7 runs: from 7 s (4 atoms, 432 k-points, light settings) to 40 s (8 atoms, 256 k-points, spin-polarised, light settings) on 4 vCPUs (Intel Xeon), summing to 2.3 min.", "r²SCAN single point, 5 runs (8 atoms, spin-polarised): from 8 s (216 k-points, light settings) to 50 s (1,323 k-points) on 16 vCPUs, summing to 2.2 min.", "r²SCAN relaxation (4 atoms, 432 k-points, spin-polarised, 5 steps): 25 s on 4 vCPUs (Intel Xeon).", "r²SCAN relaxation, 2 runs (4 atoms, 2,646 k-points, spin-polarised): 36 s (4 steps) and 73 s (5 steps) on 16 vCPUs (Intel Xeon).", "r²SCAN single point with band energies (8 atoms, 1,323 k-points, bands at 148 k-points, spin-polarised): 63 s on 16 vCPUs (Intel Xeon).", "r²SCAN single point with density of states (8 atoms, 100 k-points, 800-point k-mesh for the density of states, spin-polarised): 17 s on 16 vCPUs (Intel Xeon).", "r²SCAN+SOC single point with density of states (8 atoms, 100 k-points, 800-point k-mesh for the density of states): 29 s on 16 vCPUs (AMD EPYC).", "Together these used 1.8 vCPU-hours."]}}